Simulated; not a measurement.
{"material": "amorphous SiO₂/largely crystalline HfO₂ with an oxide layer of 75% Sc and 25% V", "family": "dipole layers between amorphous silica and largely crystalline hafnia", "design": {"dopant": "V", "codopant": "Sc", "share": 75}, "added_cations_1e14_per_cm2": {"Sc": 5.44, "V": 1.81}, "method": "Learned potentials made this structure. NEP89 quenched the two films, and PET-MAD relaxed them, and then, with every mass set to 25 u, melted the middle of the stack at 5000 K, held it at 3200 K for 4.5 ps, cooled it to 1400 K in 9 ps and then to 100 K, and relaxed it. r²SCAN at 500 eV (PAW, Γ point, dipole correction) then relaxed it for up to 12 steps, towards 0.12 eV/Å. Atoms tagged 0 stayed where the potentials put them, and those tagged 2 moved as one body. The undoped stacks' and crystalline oxides' values were calculated beforehand in the DFT code, with the same PAW files. A threshold shift is the vacuum step of a blank, which is the same stack with a layer of HfO₂, less this stack's.", "check_against_measurements": "This method missed its check: for six elements, differences between mean shifts were 0.32 V off, where 0.25 was allowed and predicting no change gives 0.44. That supports a large change's direction, and not its size. The other quantities are unchecked. Measured with Sc alone, in other stacks: −0.05 V for a whole film of its oxide, with fixed charge taken out (Adachi et al., ECS Transactions 11(4), 157, 2007). No measured shift was compared for V.", "limits": "There is no silicon channel, gate metal or fixed charge, and the layer was put at the interface by hand. The potentials have no explicit long-range electrostatics. PET-MAD's energies favour large dipoles more than r²SCAN's do, so it probably exaggerates differences between layers. The slab's free faces can set its gap. The melt's height is fixed by an assumed volume for each oxide, which the added thickness mostly repeats.", "note": "This is one small glass. Its step scatters from glass to glass by 0.6 to 1.2 V, depending on the layer, so only the mean of many is a prediction. A state's shares are as the DFT code divides it among the atoms, and another division would give other shares.", "zero_of_the_shifts": "The blank only adds HfO₂ to HfO₂, which should shift nothing, yet its vacuum step lies 0.26 ± 0.05 V from that of the stack with no layer, for an unknown cause. So the zero of these shifts is unsure by about that much, and those from the blank were mostly more negative than the measured ones. This layer's mean shift is negative from the blank and positive from the stack with no layer, so the calculation doesn't show which way it moves a threshold.", "threshold_shift_of_all_cells_V": {"mean": -0.195, "standard_error": 0.083, "cells": 126, "mean_from_the_stack_with_no_layer": 0.074}, "r2SCAN": {"vacuum_step_hafnia_less_silica_eV": -2.236, "slab_gap_eV": 2.813, "highest_filled_state_shares": {"Si": 0.02, "O": 0.94, "Hf": 0.0, "Sc": 0.04, "V": 0.01}, "lowest_empty_state_shares": {"Si": 0.0, "O": 0.27, "Hf": 0.02, "Sc": 0.04, "V": 0.67}, "threshold_shift_V": 0.404, "largest_force_left_eV_per_angstrom": 0.114, "dopants": {"Sc": {"effective_coordination_number": 4.44, "oxygen_bond_angstrom": 2.029, "share_of_its_oxygens_on_Si": 0.35, "share_of_its_oxygens_on_Hf": 0.43}, "V": {"effective_coordination_number": 3.86, "oxygen_bond_angstrom": 1.708, "share_of_its_oxygens_on_Si": 0.12, "share_of_its_oxygens_on_Hf": 0.38}}, "Si_O_Si_bridges": 44, "oxygens_on_one_Si": 8, "O_O_bonds": 0}, "structure_from_the_learned_potentials": {"cell_angstrom": [10.5, 10.5, 29.0], "elements": "Si O O O O Si O Si O O O O O O O O Si O O O O Si Si O Si Si Si Si O O O O O O O O O Si O O O Si Si O O O Si O Si Si Si Si O O Si O O O O O O O Si Si O O Si Si O Si O O Hf O O O Hf O O Hf O Hf Hf Hf O O O Hf Hf Hf O O O O O O O O O O O Hf O Hf Hf O O O Hf Hf O Hf O Hf O O O O O Hf Hf O O O O O Hf O O O O Hf Hf O Hf O O O O O O O Hf Hf Sc O O O O O O O O V Sc O V O O O Sc Sc O O Sc Sc", "tags": "1111100110011010000000000111011101111111110010011001101101101011000000012121111111212112121212121221222211211111112122222122211122122111222212221111111111111111111111", "positions_angstrom": [[0.581, 8.095, 12.968], [6.218, 4.222, 11.401], [8.072, 0.375, 12.431], [0.313, 6.587, 12.435], [3.88, 10.197, 10.39], [8.188, 0.898, 6.787], [1.486, 5.811, 5.138], [2.534, 9.315, 10.773], [7.084, 8.567, 12.525], [5.612, 6.841, 7.135], [10.018, 4.666, 8.398], [8.242, 2.673, 10.587], [7.299, 6.219, 13.694], [2.063, 1.444, 7.758], [8.679, 9.166, 10.423], [3.98, 1.221, 5.81], [5.26, 0.381, 6.38], [0.76, 6.857, 7.454], [5.217, 0.581, 7.981], [10.128, 4.132, 5.891], [8.543, 2.496, 7.114], [6.962, 6.324, 7.933], [1.515, 7.2, 6.048], [6.756, 0.891, 5.975], [4.861, 9.972, 9.089], [2.83, 6.132, 10.592], [9.905, 2.624, 10.808], [8.845, 1.574, 13.205], [9.312, 0.175, 5.813], [4.175, 5.456, 10.023], [5.554, 6.702, 11.754], [2.433, 5.364, 11.954], [3.102, 7.544, 6.261], [9.706, 8.894, 12.802], [1.804, 9.092, 12.299], [2.878, 7.748, 10.552], [6.258, 9.456, 9.692], [0.864, 5.012, 12.32], [1.454, 10.138, 9.887], [0.063, 1.786, 9.508], [6.616, 5.664, 9.354], [6.987, 2.848, 11.689], [1.259, 4.335, 5.852], [4.125, 8.691, 8.396], [1.574, 5.774, 9.664], [7.865, 5.227, 7.068], [2.407, 1.551, 6.128], [5.23, 7.715, 14.3], [6.265, 7.31, 13.103], [0.943, 5.465, 8.275], [9.067, 4.085, 7.147], [7.733, 9.163, 9.11], [7.821, 2.858, 13.088], [0.387, 9.993, 7.677], [8.369, 9.355, 12.022], [5.226, 4.307, 15.285], [1.448, 0.438, 5.432], [10.154, 1.817, 12.221], [3.41, 2.542, 13.185], [7.754, 7.709, 8.366], [0.068, 4.1, 11.162], [8.077, 10.421, 8.132], [5.666, 5.525, 10.656], [4.634, 1.487, 13.083], [0.643, 8.482, 5.495], [5.111, 9.277, 6.056], [0.287, 9.986, 6.054], [4.492, 8.036, 6.939], [2.027, 2.975, 5.394], [0.948, 0.635, 8.679], [1.867, 4.512, 7.355], [0.842, 4.222, 13.705], [8.566, 9.731, 22.323], [6.694, 0.619, 18.933], [4.686, 9.724, 23.809], [6.108, 2.746, 20.101], [10.337, 0.893, 19.617], [6.607, 9.589, 16.504], [9.028, 1.208, 18.016], [2.416, 6.185, 18.565], [0.903, 2.669, 19.734], [4.974, 7.869, 19.8], [0.732, 0.969, 23.42], [2.606, 9.766, 18.139], [7.451, 0.982, 22.04], [8.888, 6.175, 20.19], [9.078, 7.72, 18.095], [5.983, 0.977, 23.434], [7.503, 6.363, 18.594], [3.323, 6.215, 22.329], [3.69, 1.015, 18.235], [1.877, 9.717, 23.848], [6.686, 8.326, 18.934], [4.686, 6.218, 23.811], [3.58, 6.234, 20.227], [1.878, 6.214, 23.848], [1.231, 0.868, 17.891], [7.131, 6.23, 23.862], [1.881, 2.716, 23.847], [0.933, 6.274, 19.972], [4.736, 4.474, 21.846], [0.734, 7.968, 23.425], [4.732, 0.972, 21.848], [0.733, 4.467, 23.423], [2.42, 2.772, 18.247], [3.304, 9.421, 16.268], [4.689, 2.726, 23.803], [3.699, 4.544, 18.234], [7.505, 2.61, 18.611], [10.308, 8.011, 19.709], [5.957, 2.402, 17.112], [4.946, 1.08, 19.768], [8.425, 3.952, 15.739], [10.33, 4.464, 19.764], [9.979, 0.981, 21.836], [4.045, 10.496, 13.211], [9.983, 7.976, 21.841], [4.736, 7.967, 21.851], [9.936, 9.731, 23.794], [5.982, 4.477, 23.436], [8.569, 6.23, 22.329], [3.911, 7.708, 18.101], [7.454, 7.979, 22.043], [7.132, 2.728, 23.856], [7.128, 9.728, 23.853], [8.994, 9.722, 20.037], [5.05, 4.46, 19.74], [3.903, 9.687, 20.038], [2.205, 0.967, 22.032], [9.937, 6.225, 23.802], [8.865, 2.751, 20.187], [8.567, 2.731, 22.325], [3.322, 9.718, 22.33], [1.057, 9.665, 19.729], [7.922, 9.718, 17.896], [9.094, 4.389, 18.141], [9.98, 4.479, 21.84], [2.209, 7.966, 22.039], [7.453, 4.484, 22.045], [2.205, 4.466, 22.034], [3.572, 2.751, 20.103], [9.939, 2.727, 23.796], [5.984, 7.974, 23.438], [3.321, 2.719, 22.325], [5.266, 8.271, 16.193], [1.29, 7.865, 17.874], [5.421, 1.686, 14.567], [1.451, 0.779, 14.833], [10.218, 5.904, 16.01], [6.666, 6.676, 16.735], [0.451, 3.01, 16.21], [1.211, 4.586, 18.127], [6.645, 4.492, 18.413], [4.931, 2.752, 15.827], [10.479, 7.896, 16.305], [9.162, 1.295, 14.714], [9.868, 4.328, 16.478], [5.735, 1.79, 11.892], [1.047, 8.207, 14.536], [9.598, 9.616, 16.573], [10.371, 0.932, 16.139], [1.914, 2.724, 14.421], [6.094, 6.197, 20.087], [3.178, 2.741, 16.211], [2.627, 9.789, 14.36], [6.937, 5.302, 15.307]]}, "structure_after_r2SCAN": {"cell_angstrom": [10.5, 10.5, 29.0], "elements": "Si O O O O Si O Si O O O O O O O O Si O O O O Si Si O Si Si Si Si O O O O O O O O O Si O O O Si Si O O O Si O Si Si Si Si O O Si O O O O O O O Si Si O O Si Si O Si O O Hf O O O Hf O O Hf O Hf Hf Hf O O O Hf Hf Hf O O O O O O O O O O O Hf O Hf Hf O O O Hf Hf O Hf O Hf O O O O O Hf Hf O O O O O Hf O O O O Hf Hf O Hf O O O O O O O Hf Hf Sc O O O O O O O O V Sc O V O O O Sc Sc O O Sc Sc", "tags": "1111100110011010000000000111011101111111110010011001101101101011000000012121111111212112121212121221222211211111112122222122211122122111222212221111111111111111111111", "positions_angstrom": [[0.769, 7.992, 12.874], [6.231, 4.074, 11.338], [8.26, 0.252, 12.57], [0.5, 6.45, 12.448], [3.877, 10.229, 10.358], [8.188, 0.898, 6.787], [1.486, 5.811, 5.138], [2.581, 9.266, 10.669], [7.219, 8.466, 12.434], [5.612, 6.841, 7.135], [10.018, 4.666, 8.398], [8.404, 2.71, 10.551], [7.593, 6.038, 13.324], [2.063, 1.444, 7.758], [8.737, 9.198, 10.392], [3.98, 1.221, 5.81], [5.26, 0.381, 6.38], [0.76, 6.857, 7.454], [5.217, 0.581, 7.981], [10.128, 4.132, 5.891], [8.543, 2.496, 7.114], [6.962, 6.324, 7.933], [1.515, 7.2, 6.048], [6.756, 0.891, 5.975], [4.861, 9.972, 9.089], [2.931, 6.09, 10.495], [10.039, 2.611, 10.812], [9.004, 1.523, 13.233], [9.312, 0.175, 5.813], [4.24, 5.376, 9.885], [5.634, 6.596, 11.634], [2.642, 5.313, 11.884], [3.102, 7.544, 6.261], [9.861, 8.731, 12.738], [1.919, 9.026, 12.188], [2.991, 7.704, 10.463], [6.259, 9.441, 9.69], [1.109, 4.907, 12.313], [1.466, 10.091, 9.844], [0.126, 1.788, 9.503], [6.699, 5.576, 9.322], [7.138, 2.779, 11.607], [1.259, 4.335, 5.852], [4.125, 8.691, 8.396], [1.605, 5.766, 9.657], [7.865, 5.227, 7.068], [2.407, 1.551, 6.128], [5.512, 7.404, 14.195], [6.479, 7.13, 12.92], [0.943, 5.465, 8.275], [9.067, 4.085, 7.147], [7.74, 9.165, 9.109], [7.933, 2.785, 13.053], [0.387, 9.993, 7.677], [8.519, 9.276, 12.009], [5.783, 3.975, 15.005], [1.448, 0.438, 5.432], [10.26, 1.771, 12.197], [3.802, 2.25, 12.976], [7.754, 7.709, 8.366], [0.266, 4.039, 11.175], [8.077, 10.421, 8.132], [5.712, 5.388, 10.572], [4.996, 1.171, 12.866], [0.643, 8.482, 5.495], [5.111, 9.277, 6.056], [0.287, 9.986, 6.054], [4.492, 8.036, 6.939], [2.027, 2.975, 5.394], [0.948, 0.635, 8.679], [1.867, 4.512, 7.355], [1.223, 4.049, 13.662], [9.3, 9.422, 22.052], [7.353, 0.319, 18.672], [5.419, 9.415, 23.539], [6.783, 2.436, 19.823], [10.993, 0.605, 19.365], [7.186, 9.294, 16.272], [9.671, 0.916, 17.779], [3.084, 5.882, 18.299], [1.575, 2.349, 19.516], [5.652, 7.558, 19.522], [1.465, 0.661, 23.15], [3.209, 9.515, 17.931], [8.185, 0.673, 21.769], [9.574, 5.865, 19.91], [9.752, 7.41, 17.825], [6.716, 0.668, 23.163], [8.177, 6.044, 18.286], [4.057, 5.906, 22.058], [4.353, 0.72, 17.979], [2.61, 9.408, 23.577], [7.363, 8.01, 18.67], [5.419, 5.91, 23.54], [4.267, 5.933, 19.95], [2.612, 5.906, 23.577], [1.851, 0.575, 17.647], [7.864, 5.922, 23.591], [2.614, 2.407, 23.576], [1.618, 5.977, 19.712], [5.469, 4.166, 21.575], [1.467, 7.659, 23.154], [5.465, 0.663, 21.578], [1.466, 4.159, 23.153], [3.076, 2.467, 18.031], [3.78, 9.148, 16.053], [5.422, 2.418, 23.532], [4.393, 4.243, 17.964], [8.157, 2.296, 18.333], [10.991, 7.716, 19.457], [6.613, 2.107, 16.828], [5.612, 0.777, 19.5], [9.214, 4.11, 15.273], [10.995, 4.163, 19.476], [10.712, 0.673, 21.566], [4.446, 10.172, 12.995], [10.716, 7.667, 21.57], [5.469, 7.658, 21.58], [10.669, 9.422, 23.524], [6.716, 4.168, 23.165], [9.302, 5.922, 22.058], [4.594, 7.387, 17.818], [8.187, 7.67, 21.773], [7.865, 2.42, 23.585], [7.862, 9.42, 23.582], [9.661, 9.409, 19.786], [5.742, 4.156, 19.457], [4.589, 9.379, 19.784], [2.938, 0.658, 21.762], [10.671, 5.916, 23.531], [9.543, 2.479, 19.904], [9.3, 2.423, 22.054], [4.055, 9.409, 22.06], [1.718, 9.405, 19.545], [8.527, 9.422, 17.629], [9.798, 4.15, 17.79], [10.714, 4.17, 21.569], [2.943, 7.657, 21.768], [8.187, 4.175, 21.774], [2.939, 4.158, 21.763], [4.263, 2.451, 19.853], [10.673, 2.418, 23.526], [6.718, 7.666, 23.167], [4.055, 2.41, 22.055], [5.805, 7.978, 16.035], [1.951, 7.642, 17.733], [5.842, 1.336, 14.327], [1.899, 0.567, 14.586], [11.331, 5.672, 15.948], [7.288, 6.369, 16.452], [1.06, 2.725, 16.039], [1.924, 4.246, 17.949], [7.341, 4.175, 18.146], [5.503, 2.438, 15.595], [11.112, 7.654, 16.184], [9.44, 1.316, 14.734], [10.617, 4.169, 16.15], [6.048, 1.557, 11.665], [1.411, 8.065, 14.372], [10.166, 9.367, 16.32], [10.86, 0.704, 15.902], [2.386, 2.514, 14.258], [6.778, 5.891, 19.786], [3.759, 2.44, 15.994], [3.043, 9.516, 14.175], [7.458, 5.054, 14.932]]}, "run_times": ["melt and quench of 2 cells with the learned potential PET-MAD, 64 runs (166 atoms): 2,687 to 6,491 s each on 4 vCPUs (AMD EPYC, Intel Xeon).", "r²SCAN relaxation, 128 runs (166 atoms): 112 to 1,077 s each on 16 vCPUs (AMD EPYC, Intel Xeon).", "HSE06 single point, 4 runs (166 atoms): 555 to 1,062 s each on 16 vCPUs (AMD EPYC, Intel Xeon)."]}